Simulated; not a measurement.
{"formula": "NaTl2CeBr6", "space_group": "P2_1/c", "property": "electric field gradients and quadrupole couplings", "method": {"name": "r²SCAN+U (U = 1 eV on Ce)", "program": "dft", "known_error": "In our tests on 74 crystals, none a known magnet or with a U, 83 quadrupole couplings lay typically 10% from the measured ones, but small ones can be far off, and in four salts with nearly degenerate d orbitals Fe's Mössbauer splittings were mostly 1.6 to 3 times too large."}, "notes": ["The gradients are for atoms at rest. Vzz is the tensor's principal value of largest size. A coupling is the size of eQVzz/h, for the isotope's tabulated quadrupole moment Q (Stone, IAEA, INDC(NDS)-0833, 2021). A site's number counts its element's sites in the structure's order.", "Spin–orbit coupling is left out, which can move the gradients at and beside Tl and Ce. In our tests it moved some heavy elements' by next to nothing, and Bi's in Bi₂Se₃ by over half.", "We haven't compared a gradient at Tl with measurement, so the known error doesn't cover it.", "The gradients are those of the magnetic state, whose order, uneven filling of the orbitals or slight distortion can give a site a gradient or an asymmetry that the structure's symmetry forbids. Where it makes a site's atoms differ, the largest is given. An NQR line leaves out the hyperfine field of that order, which would split it.", "The remaining notes are on the crystal's structure and ground state.", "In our tests on UO₂, CeO₂ and CeF₃, the gap in r²SCAN+U was about 1 to 3 eV too narrow (against the measured gaps in Chen and Kaltsoyannis, J. Phys. Chem. C 126, 11426, 2022; Lukens et al., Chemical Science, 2023; and Itoh et al., Journal of Luminescence, 2009).", "r²SCAN+U can choose the wrong magnetic order, or give one to a crystal that really has none."], "caution": "The crystal's structure or ground state is in some doubt; see the notes after the results.", "values": {"sites": {"Na": {"Vzz_1e21_V_per_m2": 0.152, "asymmetry": 0.58, "isotope": "23Na", "quadrupole_coupling_size_MHz": 0.383, "highest_NQR_line_MHz": 0.202}, "Tl": {"Vzz_1e21_V_per_m2": -4.22, "asymmetry": 0.78}, "Ce": {"Vzz_1e21_V_per_m2": null}, "Br1": {"Vzz_1e21_V_per_m2": 4.26, "asymmetry": 0.12, "Vzz_axis": "at 17° to its shortest bond (to Ce)", "isotope": "79Br", "quadrupole_coupling_size_MHz": 31.8, "highest_NQR_line_MHz": 15.9}, "Br2": {"Vzz_1e21_V_per_m2": 6.42, "asymmetry": 0.42, "Vzz_axis": "towards a neighbouring Ce", "isotope": "79Br", "quadrupole_coupling_size_MHz": 47.9, "highest_NQR_line_MHz": 24.7}, "Br3": {"Vzz_1e21_V_per_m2": -5.88, "asymmetry": 0.41, "Vzz_axis": "at 83° to its shortest bond (to Ce)", "isotope": "79Br", "quadrupole_coupling_size_MHz": 43.9, "highest_NQR_line_MHz": 22.6}}}, "structure": {"cell": {"a": 7.61, "b": 8.217, "c": 13.306, "beta": 123.48}, "sites": [["Na", "2a", 0, 0, 0], ["Tl", "4e", 0.2135, 0.0855, 0.7452], ["Ce", "2d", 0.5, 0, 0.5], ["Br", "4e", 0.1328, 0.1878, 0.4475], ["Br", "4e", 0.2617, 0.6974, 0.4432], ["Br", "4e", 0.3663, 0.0304, 0.2491]], "relaxed_in": "r²SCAN+U (U = 1 eV on Ce)", "starting_structure": "a calculated one from the Alexandria database"}, "ground_state": {"method": "r²SCAN+U", "program": "dft", "energy_above_hull_meV_per_atom": 23, "magnetic_order": "ferromagnetic", "kind_of_order_is_decided_in_this_method": false}, "notes_on_the_results": {"notes": ["In 10²¹ V/m², Vzz comes out as +0.75 (asymmetry 0.09) at Ce. That isn't given as a value, since the f shell may be partly filled, and this calculation can't be relied on for which of its orbitals are filled.", "By Löwdin's projections, Br1's p orbital along the axis of Vzz holds 1.79 electrons, and the two across it 1.83 each on average; Br2's p orbital along the axis of Vzz holds 1.77 electrons, and the two across it 1.85 each on average; Br3's p orbital along the axis of Vzz holds 1.86 electrons, and the two across it 1.79 each on average. These counts move charge from anions to cations, so they compare only between sites with like neighbours, and to about 0.03 electron. In our tests an imbalance of under 0.2 electron followed the gradient poorly.", "The remaining notes are on the crystal's structure and ground state.", "The magnetic order is undecided, since the lowest states are too close to rank with confidence. The spins lie 7.6 Å or more apart and hardly couple, so they would be paramagnetic at all but the lowest temperatures.", "The electrons with a U may settle in several states, and this is the lowest that a search found in this cell."]}, "run_times": {"this_property": ["r²SCAN+U single point with electric field gradients (20 atoms, 60 k-points, spin-polarised): 71 s on 16 vCPUs (Intel Xeon).", "r²SCAN+U single point (20 atoms, 60 k-points, spin-polarised): 95 s on 16 vCPUs (Intel Xeon).", "Together these used 44 vCPU-minutes."]}}